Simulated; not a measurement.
{"formula": "Ca2YTaO6", "space_group": "P2_1/c", "property": "band gap under pressure", "method": {"name": "r²SCAN, from cells of slightly less and more volume with the shape and atoms relaxed, at 0 K", "program": "dft", "known_error": "In our tests of r²SCAN on nine mostly stiff crystals without moments, the gap's dE/d ln V was on average 1.0 eV from the measured one and its dE/dP 7 meV per GPa, though a soft crystal's error per GPa can be many times that."}, "notes": ["The slopes leave out spin–orbit coupling, which can change them.", "The remaining notes are on the crystal's structure and ground state.", "In a wide-gap oxide of Ti, V, Nb, Ta, Mo or W, the gap in r²SCAN is typically 0 to 15% below the measured edge of absorption, by our tests."], "values": {"gap_slope_with_pressure_meV_per_GPa": 12.4, "gap_slope_with_log_volume_eV": -1.9, "least_direct_gap_slope_with_log_volume_eV": -1.67, "hydrostatic_bulk_modulus_GPa": 153}, "structure": {"cell": {"a": 5.585, "b": 5.814, "c": 9.792, "beta": 124.7}, "sites": [["Ca", "4e", 0.2613, 0.0537, 0.7465], ["Y", "2a", 0, 0, 0], ["Ta", "2d", 0.5, 0, 0.5], ["O", "4e", 0.1539, 0.0486, 0.2668], ["O", "4e", 0.2651, 0.6835, 0.0544], ["O", "4e", 0.3876, 0.215, 0.0659]], "relaxed_in": "r²SCAN", "starting_structure": "a calculated one from the Alexandria database"}, "ground_state": {"method": "r²SCAN", "program": "dft", "energy_above_hull_meV_per_atom": 2, "band_gap_eV": 4.6, "band_gap_with_spin_orbit_eV": 4.56, "magnetic_order": "none"}, "notes_on_the_results": {"notes": ["With 2% less and more volume (steps of 0.02 in ln V), and the shape and atoms relaxed, the pressure changes by +3.19 and −2.93 GPa, which is a bulk modulus of 153 GPa. Each 1% of volume changes a by 0.35%, b by 0.27% and c by 0.35%, and the angles too.", "The r²SCAN gap changes by +37 meV when squeezed and by −38 meV when stretched, so dE/d ln V is −1.90 eV and dE/dP is 12.4 meV per GPa.", "The least direct gap changes by +33 meV when squeezed and by −34 meV when stretched, so its dE/d ln V is −1.67 eV and its dE/dP is 10.9 meV per GPa."]}, "run_times": {"this_property": ["r²SCAN relaxation in a fixed cell, 7 runs (20 atoms, 150 k-points): from 13 s (1 step) to 32 s (4 steps) on 16 vCPUs (AMD EPYC), summing to 2.5 min.", "r²SCAN single point with band energies, 3 runs (20 atoms, 36 k-points, bands at 62 k-points): 11 to 12 s each on 16 vCPUs (AMD EPYC), summing to 34 s.", "Together these used 50 vCPU-minutes."]}}